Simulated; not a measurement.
{"film": "CoSi", "face": "CoSi(100)", "precursor": "Co2(CO)8", "co_reactants": ["SiHCl3", "H2"], "about": "A calculated cycle of thermal atomic layer deposition (ALD), in growth on one face of the film itself, so it says nothing of nucleation on another material. Its values are calculated, and use a measurement only where they say so. The precursor and the process may never have been tried, and volatility wasn't calculated. * marks an adsorbed species, (g) a gas and (s) a solid. Formulas show which atoms are joined, and no multiple bonds.", "caveat": "In rev-vdW-DF2's tests of this slab with Cl, CO and an adatom, a finer k-mesh than the energies' moved an energy of adsorption by up to 0.008 eV (0.5%), a wider cell (where the site was the same) by 0.005 eV (0.3%), and more held layers by 0.01 eV (0.7%), where the percentages are of those energies' mean size. The clean slab has no moment in rev-vdW-DF2, but r²SCAN+rVV10 has a magnetic state that is 20 meV an atom lower, which isn't used.", "series": ["Thermal ALD on CoSi(100) with SiHCl3 and then H2, in which the metal's precursor changes", "Thermal ALD on CoSi(100) from Co2(CO)8, in which the co-reactant changes", "Thermal ALD from Co2(CO)8 and SiHCl3 and then H2, in which the film or its face changes"], "conditions": "Co2(CO)8 at 10 Pa for 2 s, then SiHCl3 at 100 Pa for 10 s, then H2 at 100 Pa for 10 s, each followed by 5 s in vacuum. Single Co(CO)4 units are in equilibrium with larger molecules, which are taken to land as such units with no barrier.", "method": {"slab": "The slab was cut from the crystal at rev-vdW-DF2's lattice (a = 4.419 Å), and is 7.5 Å thick, with its lowest 50% of atoms held and Co and Si outermost. In rev-vdW-DF2 it had the lowest surface energy, by only 1 to 3%, of 29 endings of 6 low-index faces that aren't polar, each in its smallest cell, at chemical potentials midway between those of the film's equilibria with its two neighbouring solids.", "dft": "Plane-wave PAW DFT in our DFT code. Each adsorbed fragment and each step was calculated alone on a slab about 11 to 14 Å wide. Learned potentials proposed poses and paths, and rev-vdW-DF2 gave the structures and the adsorbates' harmonic vibrations. r²SCAN+rVV10, optB88-vdW and RPBE are single points on those. optB88-vdW is close kin to rev-vdW-DF2, so their agreement shows little. RPBE has no dispersion, and can leave a molecule unbound on those structures, which acts as a false barrier to its landing, so its kinetics means little for bulky precursors. r²SCAN+rVV10 would make this slab a magnet, so for states with a moment it ran without spin, and rev-vdW-DF2's change with spin was added. ", "network": "The steps were listed by rule: the loss of each ligand, the scissions of small fragments, chosen transfers of H and of ligands, and the ways to volatile products. A step outside that list may be faster. A metal complex or silane that any of our cycles doses is taken only in the pose in which it lands, even where a step makes it on the face. Some have a form that is lower by 0.2 to about 2 eV, so such a step can be far too slow. No step here joins C* to C2*, which can matter. ", "rates": "Harmonic transition-state theory, on the adsorbates' own modes less a saddle's lowest, with those under 50 cm⁻¹ raised to that, and ideal gases with their full entropy. There's no tunnelling, and equivalent paths count once. Diffusion and a molecule's landing in its adsorbed state are assumed to have no barrier. An atom joins or leaves a solid, with no barrier, as a bare adatom. On a flat face a lone one usually lies well above the solid, so the last ligand may leave more easily at a real step or island. A metal atom can also do so with one of the face's O, as at a kink, and in a further run with one halogen. Either can give etching, which may or may not be real. Where DFT's layers of a compound film's own elements, or of Al or Zn, gather into islands, atoms also pass straight between those and the solids, which can speed etching as well as growth, though a step's values are a lone adatom's. Other atoms first have to leave theirs.", "simulation": "Our own mean-field rate equations, with 15 sites a nm² and nothing fitted to measurements, ran from the clean face for up to 100 cycles. Residues can go on building up for thousands, so even a growth that isn't marked as still changing may later fall, or stop. By-products never return, one with a metal, Si or B but no C or H leaves no faster than its vapour pressure in that functional allows (where it isn't also a reactant, and the calculated solids and 100 Pa of O2 can make it up; RPBE's is often many powers of ten above the others', and can give false etching), and the face keeps its structure. In a cycle, residues stay on top and block the face, and a solid that their chemical potentials favour is only noted. The precursor was also run by itself, on the steps that all its cycles on this face share, and once more with its metal's carbides, nitrides, oxides and phosphides free to grow and one atomic layer of the film within reach. Any carbon of its own can also become graphite, with no barrier, in a third such run, and in no other. In those three its own O, and its N except on a nitride, are crowded as its other fragments are. No other solid has a surface of its own, so the model can miss the growth of an oxide that ends a real window. The cycles ended sooner only where they repeated exactly, or were very slow to integrate. Any others are marked as still changing if their deposit varied by over 5% plus 0.005 atoms a nm² in the last 30, unless they swing. A swing's mean can depend on the time steps. The metal and each calculated compound of the film's two elements can grow, with no barrier to nucleation or to mixing, though a bare metal atom reaches a compound only through its pure solid, and one atomic layer of the earlier film can react in each cycle, or in the whole of a reactant's run by itself. Many windows rest on that depth. Si or B that nothing takes up stays adsorbed, so its dose limits itself by assumption. Bare foreign adatoms that are under 1e-20 a site name no solid, unless the face also holds islands of them, or bare carbon chains.", "crowding": "A fragment's binding weakens as in DFT's layers of it, or of one with the same two or more atoms other than H, and steeply beyond the densest, which a small cell can make too sharp for a large ligand. Any other, and NH3, is raised by the layer's spreading pressure times its van der Waals footprint, and if it's volatile by at most its binding. Any attraction in DFT's layers is left out, unless single atoms gather into islands. A gas with a calculated vapour pressure counts as volatile above 1e-4 Pa, a sharp switch that can itself start or stop the growth. Only this cycle's own layers lend their curves, so another cycle on this face may crowd the same fragment differently. A molecule that may lie on top of the layer takes almost no room, so one that evaporates slowly can pile up past a layer. A metal complex's saddle is raised as its reactants are, and any other by the mean of its two sides. There are no hydrogen bonds between unlike species, so NH3 and H2O are hindered too much. In 5678 of our rev-vdW-DF2 calculations of a fragment or a saddle in a layer of another, made after this rule was chosen, the mean rise was 0.52 eV, and 0.80 eV by this rule, whose mean error was 0.50 eV (77% of the rises' mean size). 40% of those layers were of O, CO, Cl or F, and 75% on pure metals. A full layer can jam, since a step's products need their whole size in it, which can give a false lack of growth. Growth can be very sensitive to those sizes: making one residue 7% smaller cut one cycle's a hundredfold, and giving fragments that differ only in H their own sizes, in place of one, moved some onsets by over 200 K, in several functionals alike. The model also assumes that H crowds only H, that bare metal atoms crowd only each other, that a co-reactant's own O, N, halogen, Si, B, Al or Zn species crowd only each other (but for O beside a halide or oxide precursor), and that all the rest crowd each other. In DFT's layers those groups do crowd each other. The assumption stands in for a real layer's defects and for reactions on top of it, so the groups' amounts can add up to more than a real face holds. One further run has a single group."}, "checks_against_measurements": ["This model missed our pass mark against published processes (70% of each outcome right, and temperatures within 50 K, better than guessing their median and 75% in order). So did an earlier version, whose cases guided its changes. It ran at its own doses, on flat faces, and is fitted to no case, but wasn't built blind to any. Growth counted, self-limited or not, at any temperature that the paper tried, unless one foreign solid stayed favoured. The figures are rev-vdW-DF2's. Its new cases are too few for a pass. Of 6 processes that grew the metal, it grew it in 3, but all of those are just old cases with one more dose. In 6 that grew an oxide or a nitride, it grew no metal, but nothing else either. For 7 precursors, its temperatures of decomposition were a mean 219 K from the published ones (42% of the absolute temperature; +162 K with its sign), or 120 K (23%; +40 K) if their carbon can become graphite, against 85 K for guessing their median. Many of the published ones are only upper bounds, and one is disputed. On the old cases, which are no test of the changes, it grew the metal in 19 of the 24 that did (RPBE in 4, and rev-vdW-DF2 in 2 if every adsorbate crowds every other), and wrongly in 3 of the 11 that didn't. It was off by 78 K (16%; +58 K) in 18 lowest reported temperatures of growth, against 47 K for guessing, and by 267 K (50%; +255 K) in 8 of decomposition, or 126 K (24%; +37 K) with graphite, against 86 K. Temperatures outside 50 to 650 °C count as those ends, and without graphite 9 of the 15 precursors didn't decompose below 650 °C. Most of the processes that grew the metal burn the ligands of Ru, Rh or Ir, and none confirms the model's growth from a chloride, or of a silicide or an aluminide.", "Against the tabulated enthalpies of 26 whole reactions of 12 precursors (halides, carbonyls and RuO₄), for each molecule of precursor, the mean absolute error was 1.57 eV (47% of the mean size) in rev-vdW-DF2, 1.59 (47%) in r²SCAN+rVV10, 1.94 (57%) in optB88-vdW and 1.76 (52%) in RPBE. Every one was too far uphill in every method, so the methods' spread doesn't show this error. VASP repeated three of them in all but RPBE, and was a further 0.05 to 0.36 eV uphill (2% to 13% of the error). In rev-vdW-DF2, 93 differences between them of over 0.3 eV (5.1 on average) were 15% off, and 95% had the right sign. So rev-vdW-DF2 missed our pass mark (0.5 eV and 15%). For 3 that burn two precursors' ligands, the mean absolute error was 5.53 eV (8.9% of the mean size) in rev-vdW-DF2, 4.46 (7.1%) in r²SCAN+rVV10, 5.67 (9.1%) in optB88-vdW and 4.88 (7.8%) in RPBE. So rev-vdW-DF2 missed our pass mark (the same).", "Against 15 barriers of small molecules on Ru, Rh, Ir and NiAl, derived from measurements (three are those of functionals that match molecular beams, one of them RPBE), the mean absolute error was 0.41 eV (46% of the mean size) in rev-vdW-DF2, 0.50 (55%) in r²SCAN+rVV10, 0.35 (39%) in optB88-vdW and 0.16 (18%) in RPBE. On average rev-vdW-DF2 put the 7 from the gas 0.56 eV (77%) too low, the 5 splittings on the surface 0.29 eV (31%) too low and the 3 recombinations 0.28 eV (22%) too high. In rev-vdW-DF2, 29 differences between them of over 0.2 eV (0.87 on average) were 58% off, and 86% had the right sign. So rev-vdW-DF2 missed our pass mark (0.2 eV and 25%, with differences under 50% off and 85% right in sign). RPBE met it. Trends between faces are barely tested. No measured case had a halogen, a precursor or a large ligand, or was on Mo or a silicide.", "Against 9 binding energies of H, O and small molecules on Ru, Rh and Ir, derived from measurements, the mean absolute error was 0.33 eV (29% of the mean size) in rev-vdW-DF2, 0.49 (43%) in r²SCAN+rVV10, 0.33 (29%) in optB88-vdW and 0.29 (25%) in RPBE. In rev-vdW-DF2, all of them were too strong. RPBE's error is mostly that of NH₃ and two alkanes, which it binds too weakly or not at all. In rev-vdW-DF2, 7 differences between them of over 0.2 eV (0.61 on average) were 25% off, and 100% had the right sign. So rev-vdW-DF2 missed our pass mark (0.2 eV and 25%, with differences under 50% off and 85% right in sign). Trends between faces are barely tested. No measured case had a halogen, a precursor or a large ligand, or was on Mo or a compound."], "this_network": {"fragments": 57, "steps": {"with a saddle": 77, "with no saddle on their lowest proposed path": 5, "with an estimated top": 1, "dropped, since a fragment of theirs falls apart by itself": 1}, "layers": 16}, "how_steps_are_given": "Each functional's list is the reaction energy and the barrier (electronic, in eV), and log10 of the rate constant per second at 200, 300 and 400 °C. All are for the bare face, and count from reactants that lie apart, so crowding changes them. A rate is the constant times each reactant's coverage, and a landing's is for one site at its dose's pressure. The bonds and the prefactor are rev-vdW-DF2's, and the prefactor goes with the electronic barrier at 300 °C. The lists of fastest steps rank only scissions, chosen transfers and desorption, and not additions or most other reverse steps, which may be faster.", "cycle": {"simulation": "rev-vdW-DF2's at 100 °C", "outcome": "self-limited growth, off the film's composition, with solid SiO2 favoured", "its last cycle's balance for each Co atom, to two figures, without traces but with side reactions, which an endless supply of gas can make huge": "0.47 Co2(CO)8(g) + 0.056 Co(CO)4(g) → 0.97 Co(s) + 4 CO(g)", "route": "One closed route along that cycle's net flows, for one unit of Co. Others run beside it, so its net reaction needn't be the balance. On balance this route takes up no SiHCl3 and H2.", "net": {"reaction": "1/2 Co2(CO)8(g) → Co(s) + 4 CO(g)", "electronic energy, and free energy at 200, 300 and 400 °C with each gas at 1 bar, in eV": {"rev-vdW-DF2": [3.22, 0.56, 0.05, -0.44], "r²SCAN+rVV10": [3.19, 0.53, 0.03, -0.47], "optB88-vdW": [3.13, 0.47, -0.04, -0.53], "RPBE": [2.66, 0.0, -0.51, -1.01]}, "agreement": "The functionals disagree on the sign at 300 °C, where they differ by up to 0.56 eV, or 356% of its mean size.", "by_other_methods": {"about": "Enthalpy at 298 K, partly from measurement. The gases and the solid's free atoms are in each method, in Gaussians, with rev-vdW-DF2's vibrations. The atoms condense by their elements' measured enthalpies of sublimation (CRC Handbook, 2000), and a compound forms from its elements in rev-vdW-DF2. It has no spin–orbit coupling, whose lowering of a heavy atom would put deposition further downhill. No rate or simulation uses it. Against the tabulated enthalpies of 12 reductions of gaseous halides and oxides by H₂, the mean absolute error was 0.46 eV (20% of the mean size) in ωB97M-V, 0.55 (23%) in ωB97M(2) and 0.35 (15%) in CCSD(T). So ωB97M-V missed our pass mark (0.5 eV and 15%). On the 26 reactions by which the slabs' methods were checked, the mean absolute error was 0.72 eV (21% of the mean size) in ωB97M-V, 0.85 (25%) in ωB97M(2) and 0.32 (9.4%) in CCSD(T). On the 3 that burn ligands, the mean absolute error was 1.68 eV (2.7% of the mean size) in ωB97M-V, 1.68 (2.7%) in ωB97M(2) and 0.32 (2.1%) in CCSD(T) (on the 1 that gave a value). No scored case had Rh or Ir. The double hybrid ωB97M(2) can break down on Ni and Co complexes: it gives 4.0 eV for Ni(CO)4 → Ni + 4 CO, over twice CCSD(T)'s 1.9. No scored case had Co.", "enthalpy_at_25_°C_eV": {"ωB97M-V": 0.33, "ωB97M(2)": 4.22}}}, "doses": [{"dose": "Co2(CO)8", "sum": "1/2 Co2(CO)8(g) + 2 CO* → Co(CO)2* + 4 CO(g)", "steps": [{"step": "Co2(CO)8(g) → 2 Co(CO)2* + 4 CO*", "times": "1/2", "note": "No minimum was found for Co(CO)4*, whose pieces stand for it.", "rev-vdW-DF2": [-8.36, 0.0, 3.6, 2.5, 0.4], "r²SCAN+rVV10": [-9.05, 0.0, 2.9, 0.5, -1.3], "optB88-vdW": [-8.26, 0.0, 3.5, 2.0, -0.1], "RPBE": [-6.57, 0.0, -2.9, -4.4, -5.5]}, {"step": "CO* → CO(g)", "times": "4", "rev-vdW-DF2": [2.08, 2.08, -5.6, -1.9, 0.6], "r²SCAN+rVV10": [2.26, 2.26, -7.5, -3.5, -0.7], "optB88-vdW": [2.04, 2.04, -5.2, -1.6, 0.9], "RPBE": [1.72, 1.72, -1.7, 1.3, 3.4], "log10_prefactor": 16.4}]}, {"dose": "H2", "sum": "Co(CO)2* → Co(s) + 2 CO*", "steps": [{"step": "Co(CO)2* → Co(CO)* + CO*", "note": "Its lowest proposed path had no saddle. Any further barrier is the height of a pose on that path over the lowest one.", "rev-vdW-DF2": [0.09, 9.2, 10.0, 10.6], "r²SCAN+rVV10": [0.05, 9.4, 10.2, 10.8], "optB88-vdW": [0.11, 9.5, 10.3, 10.8], "RPBE": [0.04, 0.32, 9.9, 10.6, 11.1], "log10_prefactor": 13.4}, {"step": "Co(CO)* → Co* + CO*", "note": "Its lowest proposed path had no saddle. Any further barrier is the height of a pose on that path over the lowest one.", "rev-vdW-DF2": [0.09, 7.7, 8.4, 9.0], "r²SCAN+rVV10": [0.37, 8.2, 8.9, 9.3], "optB88-vdW": [0.06, 0.39, 7.9, 8.6, 9.1], "RPBE": [-0.01, 7.2, 8.1, 8.7], "log10_prefactor": 12.1}, {"step": "Co* → Co(s)", "note": "r²SCAN+rVV10's energy is left out, since the adatom's borrowed change with spin wouldn't cancel against the solid's own. That functional's simulation still uses it.", "reaction_energy_eV": {"rev-vdW-DF2": -1.12, "optB88-vdW": -1.08, "RPBE": -0.96}}]}]}, "competing_reactions": {"fastest_steps_of_each_reactant_and_ligand": {"SiHCl3*": [{"step": "SiHCl3* → SiCl3* + H*", "note": "In DFT further bonds parted beyond its top.", "rev-vdW-DF2": [0.01, 13.0, 13.0, 13.0], "r²SCAN+rVV10": [-0.49, 0.0, 13.0, 13.1, 13.1], "optB88-vdW": [-0.45, 0.15, 11.6, 11.9, 12.0], "RPBE": [-0.65, 0.04, 12.9, 12.9, 12.9], "bonds_at_the_saddle": "Si–H 2.49 Å", "log10_prefactor": 13.2}, {"step": "SiHCl3* → SiHCl2* + Cl*", "rev-vdW-DF2": [11.7, 11.9, 12.0], "r²SCAN+rVV10": [-0.89, 0.0, 13.0, 13.0, 12.9], "optB88-vdW": [-0.51, 0.22, 10.7, 11.0, 11.3], "RPBE": [-0.68, 0.11, 11.8, 12.0, 12.1], "bonds_at_the_saddle": "Si–Cl 2.95 Å", "log10_prefactor": 12.9}, {"step": "SiHCl3* → SiHCl3(g)", "rev-vdW-DF2": [4.6, 6.6, 8.0], "r²SCAN+rVV10": [1.27, 1.27, 3.8, 6.0, 7.5], "optB88-vdW": [1.19, 1.19, 4.6, 6.6, 8.0], "RPBE": [-0.01, 0.0, 13.0, 13.1, 13.1], "log10_prefactor": 17.1}], "H2*": [{"step": "H2* → 2 H*", "rev-vdW-DF2": [0.21, 0.43, 9.6, 10.2, 10.7], "r²SCAN+rVV10": [0.26, 0.42, 9.6, 10.3, 10.7], "optB88-vdW": [0.2, 9.2, 9.9, 10.4], "RPBE": [0.21, 0.47, 9.1, 9.8, 10.4], "bonds_at_the_saddle": "H–H 1.97 Å", "log10_prefactor": 14.0}, {"step": "H2* → H2(g)", "rev-vdW-DF2": [0.66, 0.66, 8.5, 9.6, 10.3], "r²SCAN+rVV10": [0.83, 0.83, 6.6, 8.0, 9.0], "optB88-vdW": [0.59, 0.59, 9.2, 10.2, 10.8], "RPBE": [0.44, 0.44, 10.8, 11.5, 11.9], "log10_prefactor": 15.3}], "CO*": [{"step": "CO* → CO(g)", "values": "as above"}, {"step": "CO* → C* + O*", "rev-vdW-DF2": [1.45, 2.74, -16.5, -11.6, -8.1], "r²SCAN+rVV10": [1.52, 2.84, -17.6, -12.5, -8.9], "optB88-vdW": [1.36, 2.79, -17.1, -12.0, -8.5], "RPBE": [2.04, 3.03, -19.7, -14.2, -10.3], "bonds_at_the_saddle": "C–O 1.86 Å", "log10_prefactor": 12.5}]}, "the_precursor_alone": {"about": "One dose and purge of the precursor on the clean face at 400 °C, in rev-vdW-DF2's simulation.", "gases_given_off_less_taken_up_per_nm2": {"CO(g)": 620000, "Co(CO)4(g)": -160000, "Co2(CO)8(g)": -81}, "one_of_its_routes": "Co(CO)4(g) → Co(s) + 4 CO(g)", "steps": [{"step": "Co(CO)4(g) → Co(CO)2* + 2 CO*", "note": "No minimum was found for Co(CO)4*, whose pieces stand for it.", "rev-vdW-DF2": [-5.04, 0.0, 2.8, 3.7, 3.7], "r²SCAN+rVV10": [-5.26, 0.0, 3.7, 3.7, 3.7], "optB88-vdW": [-4.95, 0.0, 3.1, 3.7, 3.7], "RPBE": [-3.74, 0.0, 3.8, 3.7, 3.7]}, {"step": "Co(CO)2* → Co(CO)* + CO*", "values": "as above"}, {"step": "Co(CO)* → Co* + CO*", "values": "as above"}, {"step": "CO* → CO(g)", "times": "4", "values": "as above"}, {"step": "Co* → Co(s)", "values": "as above"}]}, "by_thermodynamics": {"about": "Each reactant's most favourable overall reaction by itself or with the film, whatever its rate, among the calculated solids and this network's gases, by rev-vdW-DF2's free energy at 300 °C.", "Co2(CO)8": {"reaction": "5 CoSi(s) + Co(CO)4(g) → 3 Co2Si(s) + 2 SiO2(s) + 4 C(s)", "electronic energy, and free energy at 200, 300 and 400 °C with each gas at 1 bar, in eV": {"rev-vdW-DF2": [-10.47, -8.65, -8.3, -7.95], "r²SCAN+rVV10": [-11.63, -9.82, -9.47, -9.12], "optB88-vdW": [-11.16, -9.34, -8.99, -8.64], "RPBE": [-7.82, -6.01, -5.66, -5.31]}, "agreement": "The functionals agree on the sign at 300 °C, where they differ by up to 3.81 eV, or 47% of its mean size."}, "SiHCl3": {"reaction": "1/4 CoSi(s) + SiHCl3(g) → 1/4 CoSi2(s) + 3/4 SiCl4(g) + 1/2 H2(g)", "electronic energy, and free energy at 200, 300 and 400 °C with each gas at 1 bar, in eV": {"rev-vdW-DF2": [-0.05, -0.13, -0.14], "r²SCAN+rVV10": [-0.06, -0.13, -0.14, -0.16], "optB88-vdW": [-0.03, -0.1, -0.11], "RPBE": [0.04, -0.03, -0.04, -0.05]}}, "H2": "none"}, "decomposition_in_the_gas": {"method": "Single points in Gaussian bases in our DFT code, on PBE0-D3(BJ) structures, for the single steps that a search with the learned potential OrbMol-v2 found likeliest. Saddles have transition-state theory's rates, and bonds that break without one a ceiling, from rejoining at every collision. The rates are for 10 Pa of the vapour in 100 Pa of N2, and are forward ones alone, so less is lost where the products rejoin. Surfaces, chains and routes of several steps aren't counted, and can be far faster. Against 5 measured rates of silanes' and aluminium alkyls' eliminations at high pressure, the rates were off by a mean factor of 18.1 in ωB97M-V, 19.8 in PBE0-D3(BJ) and 86.0 in r²SCAN-D4. As free-energy barriers, in ωB97M-V, 8 differences between them of over 0.2 eV (0.68 on average) were 29% off, and 100% had the right sign. So ωB97M-V missed our pass mark (tenfold, with differences under 50% off and 85% right in sign). No transition metal's rate was checked, nor the slowing at low pressure. These rates aren't in the simulation.", "Co2(CO)8": {"fastest_at_400_°C": "Co(CO)4 → Co(CO)3 + CO", "doubts": ["Some of these results are doubtful; see the notes after them."], "log10 of a ceiling on the calculated channels' forward rate per second at 200, 300 and 400 °C": {"ωB97M-V": [3.9, 5.0, 5.7], "PBE0-D3(BJ)": [2.6, 4.2, 5.1], "r²SCAN-D4": [4.0, 2.8, 4.0], "ωB97M(2)": [-4.2, -0.1, 2.8], "CCSD(T)": [4.8, 3.4, 4.5]}, "note": "The rate also counts the bridged molecule's own channels, which fade as it splits, so it can fall with temperature.", "notes_on_the_results": {"doubts": ["ωB97M-V's energy of Co(CO)4 → Co(CO)3 + CO is 36 kJ/mol below CCSD(T)'s 147 (both electronic), so the main value is unsure.", "The energy of Co(CO)4 → Co(CO)3 + CO by ωB97M(2) lies 40 kJ/mol outside the other functionals' 111 to 160 (all electronic). Either side may be wrong."]}}, "SiHCl3": {"fastest_at_400_°C": "SiHCl3 → SiCl2 + HCl", "log10 of the calculated channels' forward rate per second at 200, 300 and 400 °C": {"ωB97M-V": [-18.0, -12.5, -8.6], "PBE0-D3(BJ)": [-16.2, -11.0, -7.4], "r²SCAN-D4": [-15.6, -10.5, -7.0], "ωB97M(2)": [-18.8, -13.1, -9.2], "CCSD(T)": [-18.4, -12.8, -8.9]}}, "H2": {"fastest_at_400_°C": "H2 → 2 H", "log10 of a ceiling on the calculated channels' forward rate per second at 200, 300 and 400 °C": {"ωB97M-V": [-39.8, -31.6, -25.8], "PBE0-D3(BJ)": [-38.0, -30.1, -24.5], "r²SCAN-D4": [-39.4, -31.3, -25.6], "ωB97M(2)": [-39.8, -31.6, -25.8], "CCSD(T)": [-40.2, -31.9, -26.1]}}}}, "simulated_growth": {"about": "Simulated every 25 °C. Growth is the metal's atoms a nm² in the last cycle, and counts from 0.15. It's unlimited, as in chemical vapour deposition, if it's over 30 or if a dose of the precursor by itself still deposits over a quarter as much after 200 to 1,900 s of it, on the shared steps, which lack any traps or routes that this cycle's add. That deposit may then still be changing, by tenfold or more. What one reactant deposits otherwise is named at about that share, and etching is a net loss of the metal. Such rates assume an endless supply of gas. Self-limited growth needn't be saturated, since the cycle may clear the residues that stop a reactant by itself. A window is where growth is self-limited, the metal's share of the deposit is within 9 at.% of the film's, the precursor doesn't go on depositing with its residues, and no foreign solid is named. One is named only if it's favoured at the end of every dose (in unlimited growth, of the precursor's), among the elements and the incomplete set of compounds, nearly all binary, that were calculated. The face also has to hold over one atom a nm² of each of its foreign elements, even if only in whole ligands, so a solid may be favoured within a window too. Of several, the one that gains most for each of its atoms is named, though another may be more stable. Where the cycles swing, and no solid passes that test in all of them, one that passes it in over half of them is named. All four functionals put every checked deposition from a halide, a carbonyl or RuO4 too far uphill, by about half of its enthalpy's mean size, so a lack of growth, or etching, may be false even where they agree.", "doubt": "Any metal from the precursor by itself grows at this compound face's rates, though it would soon cover the face, so such growth may be false. The precursor's carbon has no sink in the model's main runs, so any that stays shuts the face, and limits the growth by assumption. A lack of deposition by the precursor alone, or a window's upper end, is therefore no sign that it's stable. In the other limit, if its carbon can also become graphite with no barrier, which may be too easy, the precursor alone first goes on depositing at 125 °C in rev-vdW-DF2. Only bare C atoms and chains become graphite, so any other fragments can jam the face, and delay that by over 100 K.", "rev-vdW-DF2": {"outcomes": {"50 to 75 °C": "no growth of CoSi", "100 °C": "self-limited growth, off the film's composition, with solid SiO2 favoured", "125 to 150 °C": "unlimited growth, off the film's composition, with solid SiO2 favoured", "175 °C": "unlimited growth, off the film's composition, with solid C favoured", "200 °C": "unlimited growth, with solid C favoured", "225 to 650 °C": "unlimited growth, off the film's composition, with solid C favoured"}, "°C": [100, 150, 200, 250, 300, 350, 400], "Co in a cycle": [1.9, 7.5, 150, 4300, 160000, 160000], "Si in a cycle": [0.027, 0.39, 6.6, 4.2, 3.1, 2.4, 1.3], "Co from the precursor alone, with no sink for its carbon": [0, 7.5, 150, 4300, 160000, 160000], "Co from the precursor alone, if its residues can form solids, and its carbon graphite, with no barrier": [0, 7.5, 150, 4300, 160000, 160000], "C left in broken ligands by its first dose": [0, 0, 0, 0, 0, 0, 0], "at_75_°C_where_the_cycles_give_no_growth": {"left_on_each_nm2": {"SiCl3*": 2.4, "Si*": 1.1, "Cl*": 0.64}, "most_limiting_step": "Co(CO)2* → Co(CO)* + CO*, in the dose and purge of H2. Its barrier on the bare face is 0.38 eV. Made ten times faster both ways, it raises the growth a few cycles later from 0.00021 to 0.18, the most of 14 tried that pile up no residue. Over the last 20 of 200 more cycles the mean growth is 0.17 with that haste, and 0.00021 without."}}, "r²SCAN+rVV10": {"outcomes": {"50 °C": "no growth of CoSi, with solid SiO2 favoured", "75 to 100 °C": "no growth of CoSi", "150 to 175 °C": "unlimited growth, off the film's composition, with solid SiO2 favoured", "200 to 600 °C": "unlimited growth, off the film's composition, with solid C favoured", "625 to 650 °C": "unlimited growth, with solid C favoured"}, "°C": [100, 150, 200, 250, 300, 350, 400], "Co in a cycle": [0, 160000, 160000], "Si in a cycle": [0.023, 15], "Co from the precursor alone, with no sink for its carbon": [0, 160000, 160000], "Co from the precursor alone, if its residues can form solids, and its carbon graphite, with no barrier": [0, 160000, 160000], "still_changing_in_the_last_cycle": "100 °C", "C left in broken ligands by its first dose": [0, 0, 0, 0, 0, 0, 0], "at_100_°C_where_the_cycles_give_no_growth": {"most_limiting_step": "Co(CO)2* → Co(CO)* + CO*, in the dose and purge of H2. Its barrier on the bare face is 0.36 eV. Made ten times faster both ways, it raises the growth a few cycles later from 0.0014 to 1, the most of 13 tried that pile up no residue. Over the last 20 of 200 more cycles the mean growth is 1.1 with that haste, and 0.0014 without."}}, "optB88-vdW": {"outcomes": {"50 to 75 °C": "no growth of CoSi", "100 °C": "self-limited growth, off the film's composition, with solid SiO2 favoured", "125 to 200 °C": "unlimited growth, off the film's composition, with solid SiO2 favoured", "225 to 650 °C": "unlimited growth, off the film's composition, with solid C favoured"}, "°C": [100, 150, 200, 250, 300, 350, 400], "Co in a cycle": [2.9, 7.1, 150, 4800, 160000, 160000], "Si in a cycle": [0.0085, 0.14, 1.0, 2.1, 2.1, 0, 0], "Co from the precursor alone, with no sink for its carbon": [0, 7.1, 150, 4800, 160000, 160000], "Co from the precursor alone, if its residues can form solids, and its carbon graphite, with no barrier": [0, 7.1, 150, 4800, 160000, 160000], "C left in broken ligands by its first dose": [0, 0, 0, 0, 0, 0, 0], "at_75_°C_where_the_cycles_give_no_growth": {"left_on_each_nm2": {"SiCl3*": 2.9, "Cl*": 0.6, "Si*": 0.05}, "most_limiting_step": "Co(CO)2* → Co(CO)* + CO*, in the dose and purge of H2. Its barrier on the bare face is 0.35 eV. Made ten times faster both ways, it raises the growth a few cycles later from 0.00017 to 0.29, the most of 22 tried that pile up no residue. Over the last 20 of 200 more cycles the mean growth is 0.29 with that haste, and 0.00017 without."}}, "RPBE": {"outcomes": {"50 to 75 °C": "unlimited growth, off the film's composition", "100 to 150 °C": "unlimited growth, off the film's composition, with solid SiO2 favoured", "175 to 250 °C": "unlimited growth, off the film's composition", "275 to 525 °C": "unlimited growth, off the film's composition, with solid C favoured", "550 to 650 °C": "unlimited growth, off the film's composition"}, "°C": [100, 150, 200, 250, 300, 350, 400], "Co in a cycle": [42, 1800, 30000, 180000, 170000, 160000, 160000], "Si in a cycle": [0.092, 1.3, 2.5, 2.8, 5.2, 15, 43], "Co from the precursor alone, with no sink for its carbon": [42, 1800, 30000, 180000, 170000, 160000, 160000], "Co from the precursor alone, if its residues can form solids, and its carbon graphite, with no barrier": [42, 1800, 30000, 180000, 170000, 160000, 160000], "C left in broken ligands by its first dose": [0, 0, 0, 0, 0, 0, 0]}, "rev-vdW-DF2, if every adsorbate crowds every other": {"50 to 75 °C": "no growth of CoSi", "100 °C": "self-limited growth, off the film's composition, with solid SiO2 favoured", "125 °C": "unlimited growth, off the film's composition, with solid SiO2 favoured", "150 to 225 °C": "unlimited growth, off the film's composition, with solid CoCl2 favoured", "250 °C": "unlimited growth, off the film's composition", "275 to 650 °C": "unlimited growth, off the film's composition, with solid C favoured"}, "rev-vdW-DF2, if a metal atom can join or leave the film with one halogen, as at a kink": {"50 to 75 °C": "no growth of CoSi", "100 °C": "self-limited growth, off the film's composition, with solid SiO2 favoured", "125 to 150 °C": "unlimited growth, off the film's composition, with solid SiO2 favoured", "175 to 650 °C": "unlimited growth, off the film's composition, with solid C favoured"}}, "one_simulated_cycle": {"about": "Cycle 100 of rev-vdW-DF2's simulation at 100 °C, on each nm². Only the largest amounts are given.", "doses": [{"dose": "Co2(CO)8", "gases_given_off_less_taken_up": {"CO(g)": 6.3, "Co2(CO)8(g)": -0.91, "Co(CO)4(g)": -0.11}, "left_after_its_purge": {"Co(CO)2*": 4.0, "CoCl2*": 3.2, "Cl*": 0.64}, "change_in_solids": {}}, {"dose": "SiHCl3", "gases_given_off_less_taken_up": {"CO(g)": 0.65, "SiHCl3(g)": -0.21, "H2(g)": 0.1, "SiCl4(g)": 0.055, "HCl(g)": 0.0093}, "left_after_its_purge": {"CoCl2*": 3.2, "Co(CO)2*": 3.1, "CO*": 1.1, "Cl*": 0.57, "SiCl3*": 0.16}, "change_in_solids": {"Co(s)": 0.89}}, {"dose": "H2", "gases_given_off_less_taken_up": {"CO(g)": 0.74, "SiHCl3(g)": 0.13, "H2(g)": -0.073, "HCl(g)": 0.016}, "left_after_its_purge": {"CoCl2*": 3.2, "CO*": 2.5, "Co(CO)2*": 2.1, "Cl*": 0.64}, "change_in_solids": {"Co(s)": 0.98, "Co2Si(s)": 0.027}}]}, "simulated_window_up_to_400_°C": {"rev-vdW-DF2": "none", "r²SCAN+rVV10": "none", "optB88-vdW": "none", "RPBE": "none", "agreement": "No functional has one.", "rev-vdW-DF2, if every adsorbate crowds every other": "none", "rev-vdW-DF2, if a metal atom can join or leave the film with one halogen, as at a kink": "none", "self-limited growth, without the window's other conditions": {"rev-vdW-DF2": "100 °C", "r²SCAN+rVV10": "125 °C", "optB88-vdW": "100 °C", "RPBE": "none"}}}